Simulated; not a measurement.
{"formula": "ZnSe", "space_group": "R3m", "property": "refractive index and optical absorption", "method": {"name": "r²SCAN by independent particles, moved to HSE06's gap, without excitons, local fields, phonons or spin–orbit coupling", "program": "dft", "known_error": "In our tests on 54 crystals with direct gaps over 1.2 eV, it missed the refractive index measured below the gap by 3% on average, while Abbe numbers were about a quarter too high, and absorption near the edge was often only half the measured."}, "notes": ["The onsets share the error of HSE06's gap. In our tests on 150 semiconductors to which it gave 1 to 4 eV, HSE06 missed the measured gap by 0.3 eV on average, and was up to about 1 eV too narrow in ionic ones.", "The remaining notes are on the crystal's structure and ground state.", "The gap in r²SCAN is typically 20 to 30% too narrow, by our tests."], "caution": "Some of these results are doubtful; see the notes after them.", "values": {"refractive_index_at_long_wavelengths": 2.45, "electronic_permittivity": 6.02, "refractive_index_at_589_nm": 2.62, "refractive_index_at_589_nm_by_polarisation": {"across c": 2.61, "along c": 2.62}, "birefringence_at_long_wavelengths": 0.012, "birefringence_at_589_nm": 0.01, "abbe_number": null, "onset_of_direct_absorption_at_1_per_μm_eV": 2.49, "onset_above_band_gap_eV": 0.04, "onset_of_direct_absorption_at_10_per_μm_eV": 3.85, "direct_absorption_at_589_nm_per_μm": 0, "efficiency_of_an_ideal_solar_cell_0.5_μm_thick_by_direct_absorption_percent": 12.4}, "measured": ["Measured on ZnSe (F-43m): electronic permittivity 5.7.", "Measured on ZnSe (F-43m): electronic permittivity 5.9.", "Measured on ZnSe (F-43m): electronic permittivity 5.8.", "Measured on ZnSe (phase not stated): refractive index 2.66 (single crystal, at 550 nm, cubic).", "Measured on ZnSe (F-43m): refractive index 2.4 (mean value).", "Measured on ZnSe (F-43m): refractive index 2.62 (average index, visible).", "Measured on ZnSe (F-43m): refractive index 2.66 (at 588 nm).", "Measured on ZnSe (F-43m): refractive index 2.41 (infrared).", "Measured on ZnSe (F-43m): refractive index 2.41 (mid-infrared).", "Measured on ZnSe (F-43m): refractive index 2.4 (infrared).", "Measured on ZnSe (F-43m): refractive index 2.62.", "Measured on ZnSe (F-43m): refractive index 2.6138 (polycrystal, at 600 nm, 293 K)."], "structure": {"cell": {"a": 4.002, "c": 29.531}, "sites": [["Zn", "3a", 0, 0, 0], ["Zn", "3a", 0, 0, 0.2224], ["Zn", "3a", 0, 0, 0.4446], ["Se", "3a", 0, 0, 0.0833], ["Se", "3a", 0, 0, 0.3054], ["Se", "3a", 0, 0, 0.5279]], "relaxed_in": "r²SCAN", "starting_structure": "a calculated one from the Alexandria database"}, "ground_state": {"method": "r²SCAN", "program": "dft", "energy_above_hull_meV_per_atom": 0, "magnetic_order": "none"}, "notes_on_the_results": {"notes": ["Every transition is moved up by 0.54 eV, which makes the least direct gap 2.44 eV, as in HSE06. That is also its band gap.", "The transition across r²SCAN's least direct gap, at Γ, is allowed: its Kane energy 2|p|²/m is 8.44 eV, as a mean over polarisations (13 across c and 0.00 along c). That is summed over the 2 transitions within about 0.03 eV of the lowest. Another strong transition lies only 0.06 eV higher, and isn't counted.", "The polarisations' onsets lie close together: their spread, from where one reaches 1 per μm to where all do, is 0.06 eV.", "Up to 9 eV, the mean ε₂, smoothed, has a peak of 12 at 6.2 eV.", "The mean index rises by 0.2008 from 656 to 486 nm, for an Abbe number of 8.1, which doesn't count, since the crystal absorbs at or near those wavelengths.", "Sunlight (AM1.5G) offers 6.9 mA/cm² above the band gap of 2.44 eV, of which a film 500 nm thick on a mirror, with no reflection at its front, absorbs 6.3. With only the radiative loss of a perfect absorber with that gap, a film's efficiency would be 12.4%.", "Spin–orbit coupling, which is left out, narrows the least direct gap by 0.14 eV, and may move the onsets by as much."]}, "run_times": {"this_property": ["HSE06 single point with band energies (6 atoms, 100 k-points, bands at 1 k-point): 36 s on 16 vCPUs (AMD EPYC).", "r²SCAN single point with independent-particle optics, 2 runs (6 atoms, 121 k-points): 14 s (1 k-point for the optics, 11 empty bands) and 2.8 min (27 empty bands) on 4 vCPUs (AMD EPYC).", "Together these used 22 vCPU-minutes."]}}